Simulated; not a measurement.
{"formula": "MoCrCo", "space_group": "Imma", "property": "a calculation that gave no result", "of": {"calculation": "magnetocrystalline anisotropy", "settings": {"functional": "r2SCAN", "self-consistent": false}}, "method": {"name": "magnetocrystalline anisotropy, for the crystal as relaxed in r²SCAN", "program": "dft"}, "notes": ["The remaining notes are on the crystal's structure and ground state.", "r²SCAN puts the magnetic metals Cr, Fe and Co too low in energy beside many of their compounds, so one that has been made can seem unstable, most of all where that element is among its competing phases.", "r²SCAN can give a metal moments that are too large, or that the real one lacks, and can choose the wrong order."], "caution": "The crystal's structure or ground state is in some doubt; see the notes after the results.", "structure": {"cell": {"a": 4.615, "b": 4.839, "c": 6.707}, "sites": [["Mo", "4e", 0, 0.25, 0.6253], ["Cr", "4c", 0.25, 0.25, 0.25], ["Co", "4a", 0, 0, 0]], "relaxed_in": "r²SCAN", "starting_structure": "a calculated one from the Alexandria database"}, "ground_state": {"method": "r²SCAN", "program": "dft", "energy_above_hull_meV_per_atom": 171, "magnetic_order": "antiferromagnetic"}, "notes_on_the_results": {"notes": ["The anisotropy is not settled, since the spins' response to spin–orbit coupling comes out unstable. An unstable response may be the method's fault, or the calculated collinear order may be no minimum.", "The remaining notes are on the crystal's structure and ground state.", "In its magnetic order, a distortion strains the crystal by up to 0.3%, which is averaged out in the structure that is given."]}, "run_times": {"this_calculation": ["r²SCAN single point with force-theorem magnetic anisotropy, stopped by an error, 3 runs (6 atoms, 8×8×8 k-mesh, spin-polarised): 76 s to 2.2 min each on 16 vCPUs (AMD EPYC), summing to 4.8 min."]}}